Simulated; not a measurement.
{"fragment": "MoO2(acac)2", "formula": "MoC10H14O6", "covered_by": "NH*, 15 in the cell, or 9.0 a nm²", "abbreviations": {"acac": "acetylacetonate, C5H7O2"}, "face": "Mo(321)", "about": "Part of a network of reactions for the thermal atomic layer deposition of Mo on itself. The slab was cut from the crystal at rev-vdW-DF2's lattice (a = 3.149 Å), and is 8.2 Å thick, with its lowest 45% of atoms held. It has narrow (110) terraces, between close-packed steps. In rev-vdW-DF2's tests of this slab with Cl, CO and an adatom, a finer k-mesh than the energies' moved an energy of adsorption by up to 0.02 eV (0.9%), a wider cell (where the site was the same) by 0.010 eV (0.5%), and more held layers by 0.007 eV (0.4%), where the percentages are of those energies' mean size.", "method": "Plane-wave PAW DFT in our DFT code. rev-vdW-DF2 made the structures and vibrations, from starts that learned potentials proposed, and r²SCAN+rVV10, optB88-vdW and RPBE are single points on those structures. optB88-vdW is close kin to rev-vdW-DF2, so their agreement shows little. RPBE has no dispersion, so it binds large fragments too weakly, to the slab and to each other. A star marks what is adsorbed. Energies are electronic, with no zero-point energy unless they say so. PET-MAD ran with D3 dispersion. The slab is Mo99, with its lowest 45 atoms held, in a cell of 1.67 nm² by 30 Å, with a dipole correction. Its k-mesh is 2×2 shifted for structures and 2×2 shifted for energies, which are extrapolated from a Gaussian smearing of 0.2 eV. Each energy had a search for lower electronic states. rev-vdW-DF2's also tested for a magnet, and the other methods have spin only where it found one. In a bond or a structure the slab's atoms are marked (s) and the layer's (l), and z is from the slab's highest atom under the layer alone. Atoms count as bonded within 1.22 times the sum of their covalent radii plus 0.1 Å, and hollows of different stacking aren't told apart. Wavenumbers are with the slab held still, so by the reduced mass the stretch of a bond to one of its atoms is too low, by up to about half where that atom is much the lighter. The layer is held still too, so the stretch of a heavy atom's bond to one of its light atoms can be several times too low. The layer's copies are spectators, and whatever the equation names is added to them. Every structure has that same count, which stay whole on the slab but are arranged anew, and its energy is taken against the layer alone, as its own search arranged it, which needn't be the lowest way. What is added can squeeze the spectators into the rest of a small cell, which can cost more than on a wide face at this coverage. Only a metal atom that is added, bare or in a complex, may bond to spectators, and not if one of its ligands is their like. Any other bond to one counts as another species, and so as another step. Whether such a layer would form, or last at a process's temperature, isn't tested here.", "the_layer_alone_in_rev-vdW-DF2": {"copies_by_their_bonds": {"N to 3 Mo": 15}}, "known_errors": ["Against 9 binding energies of H, O and small molecules on Ru, Rh and Ir, derived from measurements, the mean absolute error was 0.33 eV (29% of the mean size) in rev-vdW-DF2, 0.49 (43%) in r²SCAN+rVV10, 0.33 (29%) in optB88-vdW and 0.29 (25%) in RPBE. In rev-vdW-DF2, all of them were too strong. RPBE's error is mostly that of NH₃ and two alkanes, which it binds too weakly or not at all. In rev-vdW-DF2, 7 differences between them of over 0.2 eV (0.61 on average) were 25% off, and 100% had the right sign. So rev-vdW-DF2 missed our pass mark (0.2 eV and 25%, with differences under 50% off and 85% right in sign). Trends between faces are barely tested. No measured case had a halogen, a precursor or a large ligand, or was on Mo or a compound.", "In all 26 whole reactions that were checked against tabulated enthalpies (of metal halides, carbonyls and RuO₄), all four methods put the way from the gaseous precursor to the film too far uphill, by a mean 1.6 to 1.9 eV a molecule (47% to 57% of the mean size). Their spread doesn't show this error, and how it's shared among the steps is unknown.", "That check is of clean faces. Among spectators only two values were checked, water's binding among O on Ru and CO's barrier to burning among O on Rh (with 0.44 of a layer, against the measured 0.5), and the mean absolute error was 0.18 eV (20% of the mean size) in rev-vdW-DF2, 0.33 (37%) in r²SCAN+rVV10, 0.18 (21%) in optB88-vdW and 0.27 (30%) in RPBE. These are too few for a pass.", "A lower arrangement may exist. A fragment that is no step's reactant has seldom had such a start.", "Of 161 random states and tops on covered faces, a search twice as long from another seed found one lower by over 0.1 eV for 29 (18%), by 1.12 eV at most, and only a higher one for 25. It found one for 1 of the 2 that had none.", "In 14 random cases with no spin in the narrower cells, VASP's r²SCAN+rVV10 gave the saddles' heights over their two ends within 0.008 eV of this program's on average (1.0% of their mean size), and 0.04 eV at worst."], "search": "The learned potential PET-MAD relaxed 56 starts, and then 32 changes to the lowest. The starts brought the free molecule down onto the layer or into a hole in it, or took its poses from the clean face, so a lower form may lie behind a barrier. One more had DFT's state on the clean face, held while the spectators settled. Some were set aside, as two spectators came within bonding distance (2 starts). Another learned potential relaxed the lowest again. DFT relaxed 8 of the proposed structures. The given state is from one that was taken from the path of a step.", "reaction": "MoO2(acac)2(g) → MoO2(acac)2*", "its_energy_eV": {"covered": {"rev-vdW-DF2": -3.8, "r²SCAN+rVV10": -4.41, "optB88-vdW": -3.88, "RPBE": -0.7, "range": "3.71 eV, 116% of their mean size (0.61 eV without RPBE)", "signs": "agree"}, "clean": {"rev-vdW-DF2": -7.17, "r²SCAN+rVV10": -8.0, "optB88-vdW": -6.97, "RPBE": -3.54}}, "rise_from_the_clean_face_eV": {"rev-vdW-DF2": 3.37, "r²SCAN+rVV10": 3.6, "optB88-vdW": 3.09, "RPBE": 2.84, "range": "0.76 eV, 24% of their mean size (0.51 eV without RPBE)", "signs": "agree"}, "entrance": "PET-MAD pressed the molecule through the layer onto the slab and lifted it off in several ways, and DFT relaxed only the highest point of the lowest one or two, with the height of its centre held and springs that keep its bonds from stretching far, which can raise it. A point whose layer then moved by over 0.8 Å is passed over, so the easiest way in may be lower. It lay 3.0 Å from the slab, and at -0.87 eV against the free molecule in rev-vdW-DF2. So no clear barrier over the gas was seen, but the potential may hide one further in.", "in_rev-vdW-DF2": {"bonded": "Mo to 2 Mo; C to 1 Mo; O to 1 Mo; O to 2 Mo; O to 3 Mo", "bonded_on_the_clean_face": "Mo to 6 Mo; O to 2 Mo (×3); C to 1 Mo; C to 3 Mo; H to 1 Mo; C to 2 Mo; O to 3 Mo", "bonds_to_the_slab_Å": {"Mo1–Mo(s)": [2.65, 3.04], "C6–Mo(s)": [2.4], "O7–Mo(s)": [2.07], "O30–Mo(s)": [2.02, 2.06], "O31–Mo(s)": [2.02, 2.05, 2.21]}, "own_bonds_Å": {"C2–C6": 1.52, "Mo1–O7": 2.11, "C6–O7": 1.41, "C6–C8": 1.46, "C8–C10": 1.37, "C10–C11": 1.5, "Mo1–O15": 2.01, "C10–O15": 1.32, "C16–C20": 1.5, "Mo1–O21": 2.05, "C20–O21": 1.29, "C20–C22": 1.4, "C22–C24": 1.4, "C24–C25": 1.5, "Mo1–O29": 2.08, "C24–O29": 1.29, "Mo1–O30": 2.13, "Mo1–O31": 2.06}, "bader_charge_e": -2.34, "bader_charges_e": {"Mo1": 1.9, "C2": 0.03, "C6": 0.27, "O7": -1.06, "C8": -0.06, "C10": 0.62, "C11": 0.03, "O15": -1.14, "C16": 0.02, "C20": 0.72, "O21": -1.12, "C22": -0.05, "C24": 0.72, "C25": 0.02, "O29": -1.13, "O30": -1.05, "O31": -1.12}, "work_function_eV": {"the_layer_alone": 3.01, "with_it": 3.15}, "moment_of_the_cell_μB": 0.57, "wavenumbers_cm-1": "46 51 60 68 76 95 102 105 119 129 152 158 169 177 201 211 232 244 247 250 254 271 286 299 322 333 378 380 386 413 426 439 494 505 514 526 541 571 583 614 637 639 652 764 770 798 909 925 931 967 999 1000 1006 1008 1010 1012 1013 1070 1177 1199 1210 1263 1339 1344 1345 1348 1352 1372 1412 1415 1421 1422 1427 1433 1435 1438 1483 1509 1550 2905 2919 2929 2947 2969 2970 2980 2997 3011 3021 3042 3045 3053 3108", "to_the_nearest_spectators_Å": ["H3–H(l) 1.92", "O29–H(l) 2.09", "H3–H(l) 2.10"], "structure_Å": "Mo1 0.00 0.00 2.18; C2 -4.34 0.30 2.83; H3 -4.61 1.17 2.22; H4 -4.13 0.66 3.86; H5 -5.22 -0.37 2.88; C6 -3.12 -0.45 2.30; O7 -2.06 0.45 2.09; C8 -2.86 -1.69 3.02; H9 -3.76 -2.18 3.40; C10 -1.66 -2.29 3.28; C11 -1.57 -3.61 4.01; H12 -0.94 -3.51 4.90; H13 -2.56 -3.98 4.31; H14 -1.09 -4.36 3.36; O15 -0.49 -1.79 2.94; C16 -0.26 1.42 6.29; H17 -0.40 2.49 6.08; H18 0.35 1.31 7.19; H19 -1.26 1.00 6.48; C20 0.35 0.74 5.10; O21 -0.36 0.81 4.02; C22 1.59 0.09 5.20; H23 2.06 0.07 6.18; C24 2.28 -0.51 4.14; C25 3.62 -1.16 4.37; H26 4.39 -0.65 3.77; H27 3.92 -1.14 5.42; H28 3.58 -2.20 4.02; O29 1.88 -0.53 2.92; O30 1.05 1.75 1.56; O31 0.96 -0.69 0.50; Mo(s) -2.22 -0.11 0.10; Mo(s) 0.13 1.25 -0.16; Mo(s) 2.45 2.39 0.18; Mo(s) -0.08 -1.64 -0.95; Mo(s) 2.36 -0.39 -0.96; H(l) -3.51 1.99 0.87; H(l) 3.25 0.23 1.54; H(l) -6.06 0.50 0.86"}, "notes": ["MoO2(acac)2* is bound differently on the clean face (Mo to 6 Mo; O to 2 Mo (×3); C to 1 Mo; C to 3 Mo; H to 1 Mo; C to 2 Mo; O to 3 Mo), so the two faces' values are of unlike states."], "doubts": ["Some of these results are doubtful; see the notes after them."], "notes_on_the_results": {"doubts": ["In rev-vdW-DF2 1 of 5 starts of MoO2(acac)2* on the clean face didn't stay as they were. The lowest of those became MoO(acac)2* + O*, 1.25 eV above the given state, which may be short-lived."]}, "run_times": ["a search for a fragment's layers with the learned potential PET-MAD (171 atoms): 4,834 s on 16 vCPUs (Intel Xeon).", "anneals by molecular dynamics, and relaxations with a learned potential, and not DFT (129 atoms): 99 s on one shared H100.", "relaxations with a learned potential, and not DFT, 2 runs (129 to 160 atoms): 1 to 3 s each on one shared H100.", "rev-vdW-DF2 relaxation of a slab in our DFT code, 13 runs (129 to 160 atoms): 117 to 6,428 s each on 16 vCPUs (AMD EPYC, Intel Xeon).", "rev-vdW-DF2 single point on a slab in our DFT code, with a search for lower electronic states, 5 runs (129 to 160 atoms): 97 to 1,608 s each on 16 vCPUs (AMD EPYC, Intel Xeon).", "a search for a fragment's poses with the learned potential PET-MAD (130 atoms): 2,681 s on 16 vCPUs (Intel Xeon).", "a search for a fragment's poses among spectators with the learned potential PET-MAD (160 atoms): 2,917 s on 16 vCPUs (AMD EPYC).", "a search for spectators' places around a held fragment with the learned potential PET-MAD (160 atoms): 236 s on 16 vCPUs (Intel Xeon).", "r²SCAN+rVV10 single point on a slab in our DFT code, with a search for lower electronic states, 3 runs (129 to 160 atoms): 415 to 7,949 s each on 16 vCPUs (AMD EPYC, Intel Xeon).", "optB88-vdW single point on a slab in our DFT code, with a search for lower electronic states, 3 runs (129 to 160 atoms): 99 to 2,008 s each on 16 vCPUs (AMD EPYC, Intel Xeon).", "RPBE single point on a slab in our DFT code, with a search for lower electronic states, 3 runs (129 to 160 atoms): 92 to 761 s each on 16 vCPUs (Intel Xeon).", "rev-vdW-DF2 force constants of an adsorbate by finite differences in our DFT code, 6 runs (160 atoms): 3,165 to 9,343 s each on 16 vCPUs (AMD EPYC, Intel Xeon).", "rev-vdW-DF2 relaxation with a molecule's height held in our DFT code, with the learned potential PET-MAD choosing the steps (160 atoms): 1,199 s on 16 vCPUs (Intel Xeon)."]}